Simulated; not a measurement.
{"step": "NH2* + NH* → NH3* + N*", "face": "β-Mo₂N(001)", "about": "Part of a network of reactions for the thermal atomic layer deposition of Mo2N on itself. The slab was cut from the crystal at rev-vdW-DF2's lattice (a = 4.244, c = 7.987 Å), and is 10.3 Å thick, with its lowest 67% of atoms held and Mo and N outermost. In rev-vdW-DF2 it had the lowest surface energy of 12 endings with the film's own formula, of 8 low-index faces that aren't polar, each in its smallest cell. In rev-vdW-DF2's tests of this slab with Cl, CO and an adatom, a finer k-mesh than the energies' moved an energy of adsorption by up to 0.03 eV (1.3%), a wider cell (where the site was the same) by 0.01 eV (0.4%), and more held layers by 0.01 eV (0.6%), where the percentages are of those energies' mean size. In rev-vdW-DF2 3.5% of the bulk crystal's phonon modes are imaginary, down to 125i cm⁻¹, so it may distort, though this slab didn't. By that functional's static energies this ending would take up more N wherever the film is stable, so a lone fragment here binds to a face that would probably be partly covered. Vibrations are taken on a rigid slab, so by the reduced mass the stretch of a bond to one of its N, other than H's, can be a quarter or more too low. The film is taken to be this form of the crystal, though it may grow in another, or be amorphous.", "method": "Plane-wave PAW DFT in our DFT code. rev-vdW-DF2 made the structures and vibrations, from starts that learned potentials proposed, and r²SCAN+rVV10, optB88-vdW and RPBE are single points on those structures. optB88-vdW is close kin to rev-vdW-DF2, so their agreement shows little, and RPBE has no dispersion, so it binds large fragments too weakly. A star marks what is adsorbed. Each fragment is alone in its cell on a clean face, where a film that grows is crowded and rough. Energies are electronic, with no zero-point energy unless they say so. The slab is Mo72N36, with its lowest 72 atoms held, in a cell of 1.08 nm² by 25 Å, with a dipole correction. Its k-mesh is 2×2 shifted for structures and 3×3 shifted for energies, which are extrapolated from a Gaussian smearing of 0.2 eV. Each energy had a search for lower electronic states. rev-vdW-DF2's also tested for a magnet, and the other methods have spin only where it found one. Wavenumbers are with the slab held still, so by the reduced mass the stretch of a bond to one of its atoms is too low, by up to about half where that atom is much the lighter. Reactants and products are each at their lowest found, and apart, from runs that aren't among those timed here. Atoms count as bonded within 1.22 times the sum of their covalent radii plus 0.1 Å, and hollows of different stacking aren't told apart.", "search": "The learned potential PET-MAD began 18 scans and 40 guesses with the bonds half made, and refined the lowest, which it also tried at 24 other places. Another learned potential climbed from 32 copies of the lowest tops. DFT tried 2 of the lowest paths, and a lower one may exist. Moves between sites and conformers are taken to be faster than the step. One calculator jumped between all these structures, which is the likely cause of any warning on its trajectory's energy.", "known_errors": ["Against 15 barriers of small molecules on Ru, Rh, Ir and NiAl, derived from measurements (three are those of functionals that match molecular beams, one of them RPBE), the mean absolute error was 0.41 eV (46% of the mean size) in rev-vdW-DF2, 0.50 (55%) in r²SCAN+rVV10, 0.35 (39%) in optB88-vdW and 0.16 (18%) in RPBE. On average rev-vdW-DF2 put the 7 from the gas 0.56 eV (77%) too low, the 5 splittings on the surface 0.29 eV (31%) too low and the 3 recombinations 0.28 eV (22%) too high. In rev-vdW-DF2, 29 differences between them of over 0.2 eV (0.87 on average) were 58% off, and 86% had the right sign. So rev-vdW-DF2 missed our pass mark (0.2 eV and 25%, with differences under 50% off and 85% right in sign). RPBE met it. Trends between faces are barely tested. No measured case had a halogen, a precursor or a large ligand, or was on Mo or a silicide.", "A random 162 steps were searched again on PET-MAD alone, about three times as hard and from another seed. In rev-vdW-DF2 its top was over 0.1 eV lower (about 14% of a typical barrier) in 24, and that much higher in 11. Only 10 of the lower ones were converged saddles that lead to the products, and those were at most 0.5 eV lower.", "As a test of the program alone, VASP made r²SCAN+rVV10 single points on the same structures for 1099 steps of smaller fragments without spin. Its barriers differed from our DFT code's by a mean 0.004 eV (0.6% of their mean size), and by at most 0.03."], "outcome": "The top is a saddle that was converged on DFT's forces, with a negative curvature along its mode. DFT relaxations from its two sides gave the structures before and after it. Those could stop at 0.05 eV/Å, so either may be a shelf and no true minimum.", "top_above_the_reactants_eV": {"rev-vdW-DF2": 1.03, "r²SCAN+rVV10": 1.01, "optB88-vdW": 1.07, "RPBE": 0.94, "range": "0.13 eV, 13% of their mean size (0.06 eV without RPBE)"}, "reaction_energy_eV": {"rev-vdW-DF2": 0.19, "r²SCAN+rVV10": 0.21, "optB88-vdW": 0.2, "RPBE": 0.06, "range": "0.15 eV, 91% of their mean size (0.02 eV without RPBE)", "signs": "agree"}, "rates": {"about": "By transition-state theory, at kT/h over the highest in free energy of the top and the two sides, with no tunnelling, diffusion or count of equivalent paths. Where two fragments meet, a constant is per site, and is to be multiplied by both coverages. The adsorbate's atoms vibrate harmonically on a rigid slab, with imaginary modes and those under 50 cm⁻¹ raised to that, which understates the entropy of what is loosely bound.", "°C": [200, 300, 400], "forward": {"rev-vdW-DF2_zero_point_change_to_the_top_eV": -0.13, "rev-vdW-DF2_prefactor_over_the_top_at_300_°C_per_s": "9.7e+12", "log10_rate_constant_per_s": {"rev-vdW-DF2": [3.3, 5.0, 6.2], "r²SCAN+rVV10": [3.5, 5.2, 6.4], "optB88-vdW": [2.9, 4.7, 6.0], "RPBE": [4.3, 5.8, 6.9], "range": [1.4, 1.1, 0.9], "range_without_RPBE": [0.6, 0.5, 0.4]}}, "backward": {"rev-vdW-DF2_zero_point_change_to_the_top_eV": -0.15, "rev-vdW-DF2_prefactor_over_the_top_at_300_°C_per_s": "5.0e+11", "log10_rate_constant_per_s": {"rev-vdW-DF2": [4.3, 5.6, 6.5], "r²SCAN+rVV10": [4.8, 6.0, 6.9], "optB88-vdW": [4.0, 5.3, 6.3], "RPBE": [3.9, 5.3, 6.2], "range": [0.9, 0.7, 0.7], "range_without_RPBE": [0.8, 0.7, 0.6]}}}, "in_rev-vdW-DF2": {"apart": {"NH2*": "N to 2 Mo", "NH*": "N to 4 Mo", "NH3*": "N to 1 Mo", "N*": "N to 4 Mo"}, "along_the_path": {"before": {"eV_against_the_top_on_the_structures_mesh": -0.97, "parting_N4–H5_Å": 1.03, "forming_N1–H5_Å": 3.5, "bonded": "N to 2 Mo; N to 4 Mo"}, "top": {"eV_against_the_top_on_the_structures_mesh": 0.0, "parting_N4–H5_Å": 1.2, "forming_N1–H5_Å": 1.45, "bonded": "N to 1 Mo; N to 3 Mo"}, "after": {"eV_against_the_top_on_the_structures_mesh": -0.67, "parting_N4–H5_Å": 2.34, "forming_N1–H5_Å": 1.03, "bonded": "N to 1 Mo; N to 5 Mo"}}, "at_the_top": {"bonds_to_the_slab_Å": {"N1–Mo(s)": [2.14], "N4–Mo(s)": [2.0, 2.22, 2.23]}, "own_bonds_Å": {"N1–H2": 1.02, "N1–H3": 1.02, "N4–H5": 1.2}, "bader_charge_e": -1.25, "bader_charges_e": {"N1": -1.13, "H2": 0.34, "H3": 0.34, "N4": -1.27, "H5": 0.47}, "work_function_eV": {"clean": 4.15, "with_it": 4.0}, "d_band_centre_of_the_bonded_atoms_when_clean_eV": -0.3, "largest_move_of_a_slab_atom_Å": 0.21, "wavenumbers_cm-1": "991i 198 201 336 363 435 443 651 702 702 1237 1389 1493 3371 3465", "structure_Å": "N1 0.00 0.00 1.85; H2 -0.83 0.35 2.34; H3 0.34 -0.83 2.34; N4 1.65 1.64 0.84; H5 1.02 1.01 1.62; Mo(s) -0.12 -0.11 -0.29; Mo(s) 2.84 2.83 -0.25; Mo(s) 2.77 0.05 -0.24; Mo(s) 0.06 2.77 -0.24"}}, "doubts": ["Some of these results are doubtful; see the notes after them."], "notes_on_the_results": {"doubts": ["NH3* had the program's warning on its electronic state: density in vacuum."]}, "run_times": ["a search for a fragment's poses with the learned potential PET-MAD (111 atoms): 187 s on 16 vCPUs (AMD EPYC).", "a search for a step's saddles with the learned potential PET-MAD (113 atoms): 1,622 s on 16 vCPUs (Intel Xeon).", "rev-vdW-DF2 search for a saddle and its ends in our DFT code, with the learned potential PET-MAD choosing the steps (113 atoms): 1,267 s on 16 vCPUs (AMD EPYC).", "rev-vdW-DF2 relaxation of a slab in our DFT code (108 atoms): 56 s on 16 vCPUs (AMD EPYC).", "rev-vdW-DF2 single point on a slab in our DFT code, with a search for lower electronic states, 3 runs (108 to 113 atoms): 35 to 473 s each on 16 vCPUs (AMD EPYC, Intel Xeon).", "r²SCAN+rVV10 single point on a slab in our DFT code, with a search for lower electronic states, 2 runs (108 to 113 atoms): 332 to 581 s each on 16 vCPUs (AMD EPYC, Intel Xeon).", "optB88-vdW single point on a slab in our DFT code, with a search for lower electronic states, 2 runs (108 to 113 atoms): 136 to 247 s each on 16 vCPUs (Intel Xeon).", "RPBE single point on a slab in our DFT code, with a search for lower electronic states, 2 runs (108 to 113 atoms): 68 to 180 s each on 16 vCPUs (AMD EPYC, Intel Xeon).", "searches for saddles and their ends with a learned potential, and not DFT (113 atoms): 22 s on one shared H100.", "rev-vdW-DF2 force constants of an adsorbate by finite differences in our DFT code (113 atoms): 1,517 s on 16 vCPUs (Intel Xeon)."]}